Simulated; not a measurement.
{"formula": "Li6I5Br", "space_group": "C2/m", "property": "spin–orbit splittings at the band edges", "method": {"name": "r²SCAN with spin–orbit coupling", "program": "dft", "known_error": "In our tests on 11 semiconductors with no atom heavier than tellurium, r²SCAN's split-off energies were typically 5% under the measured ones (in Carrier and Wei, arXiv:cond-mat/0403409), while its gaps are usually too narrow, and its spin splittings have had only one test against measurement (Sakano et al., arXiv:1205.3005)."}, "notes": ["The bands, and so the gap, were made self-consistent with spin–orbit coupling, with no atom moved.", "The crystal has an inversion, which with time reversal keeps every level twofold, so no band's spins are split.", "The remaining notes are on the crystal's structure and ground state.", "The gap of a halide in r²SCAN+rVV10 is typically 25 to 35% too narrow, by our tests.", "With spin–orbit coupling a gap in r²SCAN+rVV10 is usually too narrow, so it needn't be nearer the real one than the gap without."], "structure": {"cell": {"a": 7.213, "b": 12.496, "c": 7.205, "beta": 109.45}, "sites": [["Li", "4i", 0.2641, 0, 0.7433], ["Li", "8j", 0.2389, 0.3418, 0.7426], ["I", "2a", 0, 0, 0], ["I", "4g", 0, 0.334, 0], ["I", "4h", 0, 0.1671, 0.5], ["Br", "2d", 0, 0.5, 0.5]], "relaxed_in": "r²SCAN+rVV10", "starting_structure": "a calculated one from the Alexandria database"}, "values": {"r²SCAN_gap_without_the_coupling_eV": 4.93, "r²SCAN_gap_with_the_coupling_eV": 4.61, "valence_top_at": "Γ", "conduction_bottom_at": "Γ", "valence_spin_splitting_meV": 0, "valence_spin_splitting_coefficient_α_eV_Å": 0, "conduction_spin_splitting_meV": 0, "conduction_spin_splitting_coefficient_α_eV_Å": 0}, "ground_state": {"method": "r²SCAN+rVV10", "program": "dft", "energy_above_hull_meV_per_atom": 9, "magnetic_order": "none"}, "notes_on_the_results": {"notes": ["Without the coupling, neither edge is a threefold level that lies clear of the other bands, so no split-off energy is given."]}, "run_times": {"this_property": ["r²SCAN single point, 2 runs (12 atoms): 12 s (36 k-points) and 28 s (5×5×5 k-mesh) on 4 vCPUs (Intel Xeon).", "r²SCAN single point with band energies (12 atoms, 36 k-points, bands at 79 k-points): 18 s on 16 vCPUs (Intel Xeon).", "r²SCAN single point with band energies (12 atoms, 36 k-points, bands at 18 k-points): 14 s on 4 vCPUs (Intel Xeon).", "r²SCAN+SOC single point with band energies (12 atoms, 36 k-points, with a search for the band edges over many further k-points): 6 s on 16 vCPUs (AMD EPYC).", "Together these used 10 vCPU-minutes."]}}